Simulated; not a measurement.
{"formula": "RbAg2MnBr6", "space_group": "P1", "property": "electric field gradients and quadrupole couplings", "method": {"name": "r²SCAN+U+rVV10 (U = 1.7 eV on Mn)", "program": "dft", "known_error": "In our tests on 74 crystals, none a known magnet or with a U, 83 quadrupole couplings lay typically 10% from the measured ones, but small ones can be far off, and in four salts with nearly degenerate d orbitals Fe's Mössbauer splittings were mostly 1.6 to 3 times too large."}, "notes": ["The gradients are for atoms at rest. Vzz is the tensor's principal value of largest size. A coupling is the size of eQVzz/h, for the isotope's tabulated quadrupole moment Q (Stone, IAEA, INDC(NDS)-0833, 2021). A site's number counts its element's sites in the structure's order.", "The gradients are those of the magnetic state, whose order, uneven filling of the orbitals or slight distortion can give a site a gradient or an asymmetry that the structure's symmetry forbids. Where it makes a site's atoms differ, the largest is given. An NQR line leaves out the hyperfine field of that order, which would split it.", "The remaining notes are on the crystal's structure and ground state.", "r²SCAN+U+rVV10 can choose the wrong magnetic order, or give one to a crystal that really has none."], "caution": "Some of these results are doubtful; see the notes after them.", "structure": {"cell": {"a": 7.389, "b": 7.117, "c": 7.157, "alpha": 67.9, "beta": 69.72, "gamma": 60.38}, "sites": [["Rb", "1a", 0, 0, 0], ["Ag", "1a", 0.264, 1.201, 0.3043], ["Ag", "1a", 0.6965, 0.7381, 0.7885], ["Mn", "1a", 0.6904, 0.458, 0.3996], ["Br", "1a", -0.0206, 0.4284, 0.5861], ["Br", "1a", 0.428, 0.7902, 0.5729], ["Br", "1a", 0.4649, 1.0723, 0.9598], ["Br", "1a", 0.4533, 0.4929, 0.182], ["Br", "1a", 0.9604, 0.5302, 0.0583], ["Br", "1a", 0.8789, 1.0308, 0.4895]], "relaxed_in": "r²SCAN+U+rVV10 (U = 1.7 eV on Mn)", "starting_structure": "a calculated one from the Alexandria database"}, "values": {"sites": {"Rb": {"Vzz_1e21_V_per_m2": 1.9, "asymmetry": 0.82, "isotope": "87Rb", "quadrupole_coupling_size_MHz": 6.13, "highest_NQR_line_MHz": 3.4}, "Ag1": {"Vzz_1e21_V_per_m2": -2.69, "asymmetry": 0.52}, "Ag2": {"Vzz_1e21_V_per_m2": 3.29, "asymmetry": 0.07}, "Mn": {"Vzz_1e21_V_per_m2": 3.26, "asymmetry": 0.24, "isotope": "55Mn", "quadrupole_coupling_size_MHz": 26.0, "highest_NQR_line_MHz": 7.71}, "Br1": {"Vzz_1e21_V_per_m2": 33.2, "asymmetry": 0.49, "Vzz_axis": "towards a neighbouring Ag", "isotope": "79Br", "quadrupole_coupling_size_MHz": 248, "highest_NQR_line_MHz": 129}, "Br2": {"Vzz_1e21_V_per_m2": -16.6, "asymmetry": 0.26, "Vzz_axis": "at 73° to its shortest bond (to Mn)", "isotope": "79Br", "quadrupole_coupling_size_MHz": 124, "highest_NQR_line_MHz": 62.6}, "Br3": {"Vzz_1e21_V_per_m2": 38.9, "asymmetry": 0.07, "Vzz_axis": "at 15° to its shortest bond (to Ag)", "isotope": "79Br", "quadrupole_coupling_size_MHz": 290, "highest_NQR_line_MHz": 145}, "Br4": {"Vzz_1e21_V_per_m2": -15.3, "asymmetry": 0.9, "Vzz_axis": "at 84° to its shortest bond (to Mn)", "isotope": "79Br", "quadrupole_coupling_size_MHz": 114, "highest_NQR_line_MHz": 64.5}, "Br5": {"Vzz_1e21_V_per_m2": 22.5, "asymmetry": 0.76, "Vzz_axis": "towards a neighbouring Ag", "isotope": "79Br", "quadrupole_coupling_size_MHz": 168, "highest_NQR_line_MHz": 91.8}, "Br6": {"Vzz_1e21_V_per_m2": 15.7, "asymmetry": 0.86, "Vzz_axis": "at 28° to its shortest bond (to Mn)", "isotope": "79Br", "quadrupole_coupling_size_MHz": 117, "highest_NQR_line_MHz": 65.3}}}, "ground_state": {"method": "r²SCAN+U+rVV10", "program": "dft", "energy_above_hull_meV_per_atom": 67, "magnetic_order": "ferromagnetic", "kind_of_order_is_decided_in_this_method": false}, "notes_on_the_results": {"notes": ["By Löwdin's projections, Br1's p orbital along the axis of Vzz holds 1.68 electrons, and the two across it 1.92 each on average; Br3's p orbital along the axis of Vzz holds 1.63 electrons, and the two across it 1.95 each on average; Br5's p orbital along the axis of Vzz holds 1.73 electrons, and the two across it 1.90 each on average. These counts move charge from anions to cations, so they compare only between sites with like neighbours, and to about 0.03 electron. In our tests such counts followed large changes of a gradient, but not always those of about 10%.", "At Rb, Ag1, Ag2 and Mn, a coarser mesh of k-points may change the gradient by up to a quarter, or by 0.04 × 10²¹ V/m² where it is small.", "Where the asymmetry is near 1, Vzz's sign and axis say little.", "The remaining notes are on the crystal's structure and ground state.", "The crystal's relaxation moved far from the starting structure.", "The magnetic order is undecided, since the lowest states are too close to rank with confidence.", "The electrons with a U may settle in several states, and this is the lowest that a search found in this cell.", "The crystal comes out as a metal with its U, which suits insulators: a U favours moments, and an order of charges or orbitals that would open a gap can be missed."]}, "run_times": {"this_property": ["r²SCAN+U+rVV10 single point with electric field gradients, 2 runs (10 atoms, spin-polarised): 5.7 min (9×9×9 k-mesh) and 16 min (1,452 k-points) on 16 vCPUs (Intel Xeon).", "r²SCAN+U+rVV10 single point (10 atoms, 392 k-points, spin-polarised): 4.4 min on 16 vCPUs (Intel Xeon).", "Together these used 7.0 vCPU-hours."]}}